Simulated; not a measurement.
{"formula": "Mg2In8Ga", "space_group": "P4/mmm", "property": "orbital make-up of the electronic states", "method": {"name": "r²SCAN, with Löwdin's projections of the states", "program": "our DFT code", "known_error": "In our tests on 61 crystals, our DFT code and VASP agreed within 0.05 eV on a centre and 1 point on a share nine times in ten, but another choice of orbitals often changes a share by 10 to 60% of itself, and typically moves a centre by 0.1 eV, or by 0.3 for an early metal's d and 0.7 for a metal's p."}, "notes": ["Our DFT code projects the states on free atoms' orbitals, made orthogonal by Löwdin's method, and our own script averages over energy, so counts and shares are approximate.", "A shell's centre is the mean energy of the middle 80% of its filled states, over all its element's atoms, and its marks are the means around their 10% and 90% points. Its count includes its share of the bonds, so a formally empty shell has one too.", "Energies are from the Fermi level, and states are counted down to −17 eV. A shell may have gaps between its marks, so its centre is a mean and needn't be a level. Weight in a distant band can pull a mark far out, and the centre too.", "Densities of states are of both spins, and are converged to about 5%, except beside narrow peaks and in dips. Those at the Fermi level are averaged over about 0.1 eV, so beside a steep edge they take in its tail.", "The rest of the states lies in shells that aren't named, such as most elements' outer s, or in no orbital, as between the atoms. Most metals' empty p shells aren't projected on, so their neighbours' counts and shares take in part of that weight.", "These states are calculated without spin–orbit coupling, which would split In 5p."], "values": {"filled_shells": {"In 5s": {"electrons_per_atom": 1.3, "centre_eV": -4.96, "lower_mark_eV": -8.7, "upper_mark_eV": -1.1}, "In 5p": {"electrons_per_atom": 2.0, "centre_eV": -3.48, "lower_mark_eV": -7.8, "upper_mark_eV": -0.6}, "Ga 4s": {"electrons_per_atom": 1.2, "centre_eV": -5.74, "lower_mark_eV": -9.3, "upper_mark_eV": -1.1}, "Ga 4p": {"electrons_per_atom": 2.0, "centre_eV": -3.65, "lower_mark_eV": -7.6, "upper_mark_eV": -0.8}}, "states_at_the_fermi_level_per_eV_per_atom": 0.38, "mean_states_per_eV_per_atom_in_ranges_from_the_fermi_level": {"−1.5 to 0 eV": 0.4, "−0.3 to 0 eV": 0.39, "0 to 0.3 eV": 0.4, "0 to 1.5 eV": 0.43}, "shares_at_the_fermi_level_percent": {"In 5p": 56, "In 5s": 25, "Ga 4p": 5, "Ga 4s": 3, "the rest": 11}, "states_at_the_fermi_level_per_eV_per_atom_of_its_element": {"In 5s": 0.13, "In 5p": 0.29, "Ga 4s": 0.13, "Ga 4p": 0.22}}, "structure": {"cell": {"a": 4.561, "c": 13.016}, "sites": [["Mg", "2g", 0, 0, 0.3266], ["In", "2e", 0, 0.5, 0.5], ["In", "2h", 0.5, 0.5, 0.3184], ["In", "4i", 0, 0.5, 0.1432], ["Ga", "1a", 0, 0, 0]], "relaxed_in": "r²SCAN", "starting_structure": "a calculated one from the Alexandria database"}, "ground_state": {"method": "r²SCAN", "program": "our DFT code", "energy_above_hull_meV_per_atom": 48, "magnetic_order": "none"}, "notes_on_the_results": {"notes": ["Within 1.5 eV of the Fermi level the density of states, per eV and atom and averaged over about 0.1 eV, is highest (0.49) at +0.90 eV. Within 1.5 eV of the Fermi level it is lowest (0.37) at −0.05 eV."]}, "run_times": {"this_property": ["Our DFT code, r²SCAN single point with density of states (11 atoms, 192 k-points, 1,125-point k-mesh for the density of states): 18 s on 16 vCPUs (AMD EPYC)."]}}